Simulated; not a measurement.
{"formula": "Sc4CoRu2In", "space_group": "R-3m", "property": "relaxed structure and formation energy", "method": {"name": "r²SCAN", "program": "dft", "known_error": "On magnetic metals in our tests, it missed measured formation enthalpies by 0.08 eV per atom and volumes by 2% on average. Its competing phases and elements may have used any of our builds. Put on one zero, their energies agreed within 0.13 meV per atom in nine of ten, but about one magnetic run in fifty ended in another state."}, "notes": ["A learned potential took the relaxation's first steps, and DFT finished it. No distortion of lower symmetry was looked for, except any that an order of spins or orbitals brings, so the crystal may be unstable against one.", "The hull is built from a list of measured and predicted phases of these elements, in the same method. Most of those were relaxed by a learned potential and then loosely by DFT, which in a few left the potential's cell as it was.", "In our tests the cohesive energies of 22 transition metals missed by 0.4 eV per atom on average, and a compound carries its elements' errors in proportion.", "The states at the Fermi level are averaged over about 0.1 eV.", "A label such as Sc1 counts that element's sites, in the structure's order.", "Our list of phases has no other structure of this formula, so none was compared.", "r²SCAN puts the magnetic metals Cr, Fe and Co too low in energy beside many of their compounds, so one that has been made can seem unstable, most of all where that element is among its competing phases. In our tests, the formation energies of CoSb, Co₂P, Zr₂Co, HfCo₂, FeGe, FeSi and Cr₃Si lay about 0.1 to 0.2 eV per atom above measured ones, but those of Pt's alloys with Cr or Fe (CrPt₃, FePt, FePt₃ and Fe₃Pt) lay about as far below.", "A non-collinear magnetic order, of which none was calculated, may be lower.", "r²SCAN can give a metal moments that are too large, or that the real one lacks, and can choose the wrong order."], "caution": "Some of these results are doubtful; see the notes after them.", "values": {"formation_energy_eV_per_atom": -0.491, "energy_above_hull_meV_per_atom": 65, "cohesive_energy_eV_per_atom": 4.97, "band_gap_eV": 0.0, "states_at_fermi_level_per_eV_per_atom": 0.5, "unenhanced_sommerfeld_coefficient_mJ_per_K2_per_mol_of_atoms": 1.18, "density_g_per_cm3": 6.58, "volume_Å3_per_atom": 17.52, "magnetic_order": "antiferromagnetic", "kind_of_order_is_decided_in_this_method": true, "net_moment_μB_per_formula_unit": 0.0, "dimensions_of_bonding": 3, "is_polar": false, "nearest_neighbours_Å": {"Sc–Co": 2.65, "Sc–Ru": 2.73, "Sc–In": 2.9}, "neighbours": {"Sc1": "1 Co at 2.65 Å, 4 Ru (3 at 2.77 and 1 at 3.01 Å), 3 In at 2.90 Å and 6 Sc (3 at 3.24 and 3 at 3.51 Å)", "Sc2": "4 Ru (1 at 2.73 and 3 at 2.89 Å), 3 Co at 2.79 Å, 1 In at 2.98 Å and 6 Sc (3 at 3.12 and 3 at 3.24 Å)", "Co": "8 Sc (2 at 2.65 and 6 at 2.79 Å) [cube]", "Ru": "8 Sc at 2.73 to 3.01 Å and 3 In at 3.26 Å", "In": "8 Sc (6 at 2.90 and 2 at 2.98 Å) and 6 Ru at 3.26 Å"}, "shortest_distances_of_other_pairs_Å": {"Co–Ru": 3.29}, "lowest_mixture_of_other_formulas": [{"formula": "Sc3Ru2In", "space_group": "P4/mmm", "share_of_atoms": 0.75, "formation_energy_eV_per_atom": -0.643, "structure_is_from": "OQMD"}, {"formula": "ScCo", "space_group": "Pm-3m", "share_of_atoms": 0.25, "formation_energy_eV_per_atom": -0.295, "structure_is_from": "the Materials Project"}], "energy_above_that_mixture_meV_per_atom": 65}, "structure": {"cell": {"a": 4.623, "c": 22.723}, "sites": [["Sc", "6c", 0, 0, 0.1165], ["Sc", "6c", 0, 0, 0.369], ["Co", "3a", 0, 0, 0], ["Ru", "6c", 0, 0, 0.249], ["In", "3b", 0, 0, 0.5]], "relaxed_in": "r²SCAN", "before_relaxation": {"source": "a calculated one from the Alexandria database", "space_group": "R-3m", "cell": {"a": 4.619, "c": 22.775}, "sites": [["Sc", "6c", 0, 0, 0.1154], ["Sc", "6c", 0, 0, 0.369], ["Co", "3a", 0, 0, 0], ["Ru", "6c", 0, 0, 0.2494], ["In", "3b", 0, 0, 0.5]]}}, "notes_on_the_results": {"notes": ["The formation energy is relative to hcp Sc (ferromagnetic in r²SCAN, unlike the real metal; the moments lower that metal by about 40 meV per Sc atom), ferromagnetic fcc Co (lower in r²SCAN than its usual form), hcp Ru and tetragonal In.", "In its magnetic order, a distortion strains the crystal by up to 0.6%, which is averaged out in the structure that is given."]}, "run_times": {"relaxation_and_ground_state": ["The learned potential PET-OMat, first guess at the structure, which DFT may not use (8 atoms): 8 s on 4 vCPUs (Intel Xeon).", "r²SCAN single point, 4 runs: from 9 s (8 atoms, 64 k-points, spin-polarised) to 35 s (16 atoms, 128 k-points, spin-polarised, light settings) on 4 vCPUs (Intel Xeon), summing to 72 s.", "r²SCAN single point, 5 runs (spin-polarised): from 24 s (16 atoms, 128 k-points, light settings) to 52 s (16 atoms, 392 k-points) on 16 vCPUs (Intel Xeon), summing to 2.7 min.", "r²SCAN relaxation, 2 runs (spin-polarised, 5 steps): 24 s (8 atoms, 256 k-points) and 38 s (16 atoms, 128 k-points) on 16 vCPUs (Intel Xeon).", "r²SCAN single point with band energies (16 atoms, 392 k-points, bands at 233 k-points, spin-polarised): 71 s on 16 vCPUs (AMD EPYC).", "Together these used 84 vCPU-minutes."]}}